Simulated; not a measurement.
{"formula": "Ca(OH)Cl", "space_group": "P6_3mc", "property": "point defect", "of": {"defect": "interstitial H"}, "method": {"name": "r²SCAN supercell at one k-point, searched from several starting structures in PBEsol, corrected for its size, and set against HSE06's band edges", "program": "VASP 6.6.1, with our DFT code for the band edges and the permittivity, and pydefect 0.10.1 for the correction", "known_error": "Hydrogen's levels were 0.07 eV from measured ones on average in eight semiconductors, though in wide gaps it came out deep where a shallow state is also seen; formation energies were 0.5 eV off for Schottky and Frenkel pairs, nearly all in halides, and a like calculation of neutral oxygen vacancies was 0.8 eV off."}, "notes": ["Charges from +1 to −1 were calculated, in a supercell of 56 atoms whose images lie 10.2 Å apart. There, at one mean-value k-point, away from Γ, VASP relaxed eleven defect structures with PBEsol, and then, with r²SCAN, the best at each charge that the defect held. A relaxation stops, often at its first step in the second functional, once it is predicted to gain under 4 meV more in the first or 8 meV in the second, and that gain is counted. One that runs out of steps may have up to 50 meV left. The size correction (after Kumagai and Oba) uses a static permittivity of 6.2 to 7.0 by axis.", "Only its likeliest places were calculated, so a lower one may have been missed. Only the nearest neighbours are listed, so longer bonds may be left out. HSE06 often makes so wide a gap too narrow, by a few tenths of an eV or, in the widest, by over 2 eV, so levels may lie further from one edge or both than is given, and one just inside the true gap may be missed. The edges' error also passes into the formation energies of charged states, and of those with a shallow or localised carrier.", "The remaining notes are on the crystal's structure and ground state.", "The gap in r²SCAN is typically 20 to 30% too narrow, by our tests."], "structure": {"cell": {"a": 3.866, "c": 9.81}, "sites": [["Ca", "2b", "1/3", "2/3", 0], ["O", "2a", 0, 0, 0.0667], ["H", "2a", 0, 0, 0.1652], ["Cl", "2b", "1/3", "2/3", 0.3164]], "relaxed_in": "r²SCAN", "starting_structure": "a calculated one from the Materials Project"}, "values": {"host_band_gap_eV": 6.89, "stable_charges": [1, -1], "transition_levels": [{"charges": "+1/-1", "above_valence_band_eV": 4.04, "below_conduction_band_eV": 2.85}], "formation_energy_with_fermi_level_at_valence_band_top_eV": {"+1": -1.5, "0": 3.03, "-1": 6.59}, "formation_energy_with_fermi_level_in_mid_gap_eV": 1.95, "growth_for_these_energies": {"favours_the_defect": "most", "chemical_potentials_from_elements_at_0_K_eV": {"H": -0.71}, "in_equilibrium_with": ["H₂ gas at 1000 K and 1 bar"]}, "opposite_growth": {"chemical_potentials_from_elements_at_0_K_eV": {"H": -1.48}, "in_equilibrium_with": ["O₂ gas at 1000 K and 1 bar", "solid CaO from the Materials Project", "solid Ca₄OCl₆ from the Materials Project"], "adds_to_formation_energy_eV": 0.77}, "capture_of_a_carrier": {"charge_before": -1, "captures": "hole", "zero_phonon_line_eV": 3.55, "relaxation_energy_eV": 1.65, "mean_phonon_energy_meV": 54, "huang_rhys_factor": 30.7, "classical_barrier_to_nonradiative_capture_eV": 0.55, "emission_peak_if_radiative_eV": 1.91, "emission_width_at_300_K_eV": 0.79}}, "ground_state": {"method": "r²SCAN", "program": "our DFT code", "energy_above_hull_meV_per_atom": 0, "magnetic_order": "none"}, "notes_on_the_results": {"notes": ["Aligned by the mean electrostatic potential, HSE06's valence-band top lies 0.62 eV below r²SCAN's, and its conduction-band bottom 0.17 eV above r²SCAN's, whose gap is 6.11 eV with the supercell's settings. Unless it is said below, a deep level stays put while those edges move, so its depth changes by that edge's shift.", "The level (+1/−1) takes more than one electron at once (negative U), and there the charge 0 lies 0.49 eV higher.", "At a charge of +1, it has 1 O at 1.00 Å. At a charge of −1, it has 3 Ca at 2.19 Å, 3 H at 2.50 to 2.57 Å and 3 O at 2.53 Å.", "At a charge of −1 the defect can capture a hole from the valence-band top, which frees 3.55 eV. The atoms then move, by 3.6 amu^½ Å in mass-weighted distance, and give 1.65 eV to phonons, so the emission peaks at 1.91 eV. Of that relaxation, 0.43 eV is the correction for the cell's size, mostly for the ions' polarisation beyond it. The motion and its forces are only those within the cell. By the forces that set off that motion, the phonons' mean energy is 54 meV, and so the Huang–Rhys factor is 31. That makes the band 0.70 eV wide at half its height in the cold, and 0.79 eV at 300 K. The two states' parabolas cross 0.55 eV up, which is the classical barrier to capture without light. Any error in HSE06's gap passes into these energies. This capture is at the level (0/−1), 3.55 eV above the valence-band top and 3.34 eV below the conduction-band bottom. That isn't among the levels above, since the state at a charge of 0 misses being stable by 0.49 eV where it comes nearest. In that state, with one unpaired electron and 62% of the atoms' spin on one H, it has 3 H at 2.34 Å, 3 O at 2.40 Å, 3 Ca at 2.59 Å and 3 Cl at 2.84 Å. Stiff modes rule the phonons' mean energy, so the Huang–Rhys factor is a lower bound. The hole is taken from its band's edge, though by this method it first traps itself in this crystal, by 0.86 eV, which would lower the zero-phonon line by as much. In our tests in GaN, this method's emission peaks were 0.15 to 0.9 eV too low.", "Cl₂, H₂ and O₂ are taken as no richer than at 1000 K and 1 bar, and all else is at 0 K. Steam and hydrogen's other gaseous compounds are counted only as solids at 0 K, so in a crystal that hydrogen reduces easily the true formation energy is higher. With the Fermi level less than 1.50 eV above the valence-band top, or less than 0.31 eV below the conduction-band bottom, its energy is below zero, so it would form until it had pushed the Fermi level back."]}, "run_times": {"this_property": ["Our DFT code, r²SCAN single point (8 atoms, 108 k-points): 7 s on 4 vCPUs (Intel Xeon).", "Our DFT code, HSE06 single point with band energies (8 atoms, 50 k-points, bands at 1 k-point): 7 s on 16 vCPUs (AMD EPYC).", "Our DFT code, r²SCAN single point with band energies (8 atoms, 192 k-points, bands at 4 k-points): 8 s on 4 vCPUs (Intel Xeon).", "Our DFT code, r²SCAN DFPT Γ-point phonons, permittivity and Born charges with their ground state (8 atoms, 108 k-points, further k-points of its own for the field's response): 23 s on 4 vCPUs (AMD EPYC).", "pydefect, finite-size charge corrections, 14 runs: 1 to 3 s each on 4 vCPUs (AMD EPYC), summing to 32 s.", "Its runs, timed or not, include those on the perfect crystal, and any on an element, but not those behind its hull of competing phases."]}}